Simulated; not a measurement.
{"formula": "FeV3O8", "space_group": "P-1", "property": "magnetic ground state among collinear orders", "method": {"name": "r²SCAN+U (U = 2.5 eV on Fe and 1 eV on V)", "program": "dft", "known_error": "On oxides and halides with a U in our tests, it told rightly whether a magnet has a net moment or is an antiferromagnet in 158 of 184, missed measured ordered moments by 0.3 μB on average, and gave an order to 10 of 11 that really have none. Its competing phases and elements may have used any of our builds. Put on one zero, their energies agreed within 0.13 meV per atom in nine of ten, but about one magnetic run in fifty ended in another state."}, "notes": ["The moments are spins alone, and a site's is that within a sphere whose radius is about 0.4 of its atom's shortest bond.", "A label such as V1 counts that element's sites, in the structure's order.", "In our tests on oxides, the gap in r²SCAN with a U missed measured ones by 0.5 eV on average, and was about as often too wide as too narrow."], "caution": "Some of these results are doubtful; see the notes after them.", "values": {"magnetic_order": "antiferromagnetic", "kind_of_order_is_decided_in_this_method": true, "net_moment_μB_per_formula_unit": 0.0, "site_moments_μB": {"Fe": [3.91, -3.91], "V1": [0.73, -0.73], "V2": [0.07, -0.07], "V3": [0.72, -0.72], "O1": [0.1, -0.1], "O2": [0.16, -0.16], "O3": [0.1, -0.1], "O5": [0.05, -0.05], "O6": [0.11, -0.11], "O8": [0.03, -0.03]}, "list_of_orders": [{"order": "the ground state's order (spins opposed in all of the V3–V3 pairs at 3.02 Å, all of the Fe–V3 pairs at 3.06 Å, none of the V1–V1 pairs at 3.25 Å, none of the V1–V3 pairs at 3.55 Å, all of the Fe–V1 pairs at 3.71 Å and all at 3.78 Å)", "energy_meV_per_magnetic_atom": -8.3}, {"order": "spins opposed in none of the V3–V3 pairs at 3.02 Å, all of the Fe–V3 pairs at 3.06 Å, none of the V1–V1 pairs at 3.25 Å, none of the V1–V3 pairs at 3.55 Å, none of the Fe–V1 pairs at 3.71 Å and all at 3.78 Å", "energy_meV_per_magnetic_atom": -6.9}, {"order": "spins opposed in none of the V3–V3 pairs at 3.02 Å, none of the Fe–V3 pairs at 3.06 Å, all of the V1–V1 pairs at 3.25 Å, none of the V1–V3 pairs at 3.55 Å, all of the Fe–V1 pairs at 3.71 Å and none at 3.78 Å", "energy_meV_per_magnetic_atom": -6.7}, {"order": "parallel spins", "energy_meV_per_magnetic_atom": 0}, {"order": "spins opposed in none of the V3–V3 pairs at 3.02 Å, all of the Fe–V3 pairs at 3.06 Å, none of the V1–V1 pairs at 3.25 Å, all of the V1–V3 pairs at 3.55 Å, all of the Fe–V1 pairs at 3.71 Å and all at 3.78 Å", "energy_meV_per_magnetic_atom": 16.6}]}, "structure": {"cell": {"a": 6.271, "b": 7.445, "c": 7.462, "alpha": 60.14, "beta": 67.25, "gamma": 84.9}, "sites": [["Fe", "2i", 0.0911, 0.2969, 0.0067], ["V", "2i", 0.0892, 0.7913, 0.4923], ["V", "2i", 0.3069, 0.0603, 0.6674], ["V", "2i", 0.3056, 0.5563, 0.154], ["O", "2i", 0.0077, 0.052, 0.3039], ["O", "2i", 0.0066, 0.5549, 0.7954], ["O", "2i", 0.2175, 0.6868, 0.3252], ["O", "2i", 0.2339, 0.2789, 0.4222], ["O", "2i", 0.2374, 0.1837, 0.8116], ["O", "2i", 0.2441, 0.7926, 0.9093], ["O", "2i", 0.3956, 0.408, 0.9554], ["O", "2i", 0.3948, 0.8999, 0.4539]], "relaxed_in": "r²SCAN+U (U = 2.5 eV on Fe and 1 eV on V)", "starting_structure": "a calculated one from the Alexandria database"}, "ground_state": {"method": "r²SCAN+U", "program": "dft", "energy_above_hull_meV_per_atom": 18}, "notes_on_the_results": {"notes": ["By their coarse meshes of k-points, the list's energies can be several meV off.", "Spins are opposed in all of the V3–V3 pairs at 3.03 Å and in all of the Fe–V3 pairs at 3.06 Å. The pairs that O bridges at over 140° are V–O–V at 3.55 Å (170°), all parallel; Fe–O–V at 3.59 Å (154°), all parallel; and Fe–O–V at 3.70 Å (147°) and 3.77 Å (149°), all opposed.", "This is the lowest state found from 33 collinear starts. The list's distances and energies, per magnetic atom, are from rougher runs with fewer k-points, on the structure relaxed from parallel spins. With the two compared states relaxed and with the full k-points, this state lies 9.5 meV per magnetic atom below parallel spins. The list leaves out further states, from −4.6 up. The atoms that count as magnetic here are all of the Fe and 2/3 of the V.", "The electrons with a U may settle in several states, and this is the lowest that a search found in this cell."]}}